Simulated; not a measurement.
{"formula": "Sr3Zn2Al4", "space_group": "P-6m2", "property": "plasma frequency and Fermi velocity", "method": {"name": "r²SCAN", "program": "The DFT code and BoltzTraP2 26.3.1", "known_error": "In our tests on 28 metals, its plasma frequencies missed the measured ones by 13% in the median and were mostly too high, most of all in the magnets Fe and FeSn, at 1.7 and 2.6 times the measured."}, "notes": ["BoltzTraP2 interpolated the bands from 616 irreducible k-points. The sums over the Fermi surface are at 300 K, without spin–orbit coupling. The plasma frequency is Drude's, unscreened. All electrons are taken to have one mean free path λ, which isn't calculated. Correlations that make electrons heavier are left out."], "structure": {"cell": {"a": 4.599, "c": 25.915}, "sites": [["Sr", "2g", 0, 0, 0.0799], ["Sr", "2g", 0, 0, 0.253], ["Sr", "2g", 0, 0, 0.4132], ["Zn", "1c", "1/3", "2/3", 0], ["Zn", "1e", "2/3", "1/3", 0], ["Zn", "2h", "1/3", "2/3", 0.3337], ["Al", "1d", "1/3", "2/3", 0.5], ["Al", "1f", "2/3", "1/3", 0.5], ["Al", "2h", "1/3", "2/3", 0.1638], ["Al", "2i", "2/3", "1/3", 0.1684], ["Al", "2i", "2/3", "1/3", 0.3324]], "relaxed_in": "r²SCAN", "starting_structure": "a calculated one from the Alexandria database"}, "values": {"plasma_frequency_eV": 3.51, "rms_fermi_velocity_1e5_m_per_s": 5.05, "resistivity_times_mean_free_path_1e-16_ohm_m2": 22.5, "lowest_plasma_frequency_eV": 3.26, "highest_plasma_frequency_eV": 3.95, "resistivity_times_mean_free_path_along_best_axis_1e-16_ohm_m2": 18.1, "resistivity_times_mean_free_path_along_worst_axis_1e-16_ohm_m2": 25.6}, "ground_state": {"method": "r²SCAN", "program": "dft", "energy_above_hull_meV_per_atom": 46, "magnetic_order": "none"}, "notes_on_the_results": {"notes": ["The plasma frequency is 3.26 eV in the ab plane and 3.95 along c, with a root mean square of 3.51. On their own k-mesh, these sums have 0.49 states per eV and atom at the Fermi level.", "The resistivity times λ is 25.6 × 10⁻¹⁶ Ω m² in the ab plane and 18.1 along c, with a harmonic mean of 22.5."]}, "run_times": {"this_property": ["r²SCAN single point with band energies, 9 runs (18 atoms, 162 k-points): from 14 s (bands at 28 k-points) to 98 s (bands at 320 k-points) on 16 vCPUs, summing to 6.2 min.", "BoltzTraP2, band interpolation and Boltzmann transport, 5 runs (18 atoms): from 5 s (18 bands, 28 irreducible k-points) to 12 s (19 bands, 616 irreducible k-points) on 4 vCPUs (AMD EPYC), summing to 38 s.", "Together these used 1.7 vCPU-hours."]}}